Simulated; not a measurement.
{"material": "amorphous Ta₀.₈Si₀.₂O₁.₄₆N₀.₆₃ on GaN", "family": "amorphous insulators on GaN and silicon carbide", "design": {"channel": "GaN", "host": "Ta", "guest": "Si", "share": 0.2, "nitrogen": 0.3}, "what": "one periodic stack of amorphous Ta₀.₈Si₀.₂O₁.₄₆N₀.₆₃ and GaN(0001), with two interfaces", "formula": "Ga120Ta28H18N144O57Si7", "method": "Quenched from the melt with the learned potential PET-MAD, and partly relaxed in r²SCAN with the channel's inner planes held. The barriers use this stack's line-up, HSE06 edges for the channel, and dielectric-dependent PBE0 edges for the vibrating glass. The channel is two mirrored halves, whose backs are capped with hydrogen and face each other across a gap.", "check_against_measurements": {"summary": "Barriers for holes were compared with 18 photoemission values from three groups, mostly of simple oxides on GaN. A change of insulator within one group's values was 0.63 eV off, against 1.03 eV for predicting no change, but among the metal oxides alone it was hardly better than predicting no change. Barriers for electrons failed the same check (1.6 eV off, no better than no change), and oxynitrides, the interface's own dipole and the other properties are unchecked.", "properties": {"barrier for holes": {"bar": "missed, with an error in a change of 0.63 eV, where 0.5 was allowed and predicting no change gives 1.03", "least_change_taken_as_resolved": "0.65 eV"}}, "failed": {"barrier for electrons": "an error in a change of 1.63 eV, against a bar of 0.50 and 1.60 for predicting no change"}}, "known_limit": "Against 12 measured cases on GaN and SiC, ten of this method's conduction edges were within about 0.8 eV, as often high as low. MgO's was about 3 eV too low, and that of an oxide of Al and Ti 1.5 eV too high. So a change in the barrier for electrons between insulators was no better than predicting none.", "caveats": ["By our own rule, a cell is partly crystallised if its cations' strongest Bragg peak is over half a perfect crystal's. Glassy ones have 0.15 to 0.4 of it, and some lie between.", "The hybrid's gaps of these glasses can miss those of real films by about 2 eV either way. Silica's is 9.9 eV against a measured 8.9 (Afanas'ev and Stesmans, 2000), and MgO's barriers on GaN are 2.3 eV for holes and 0.1 for electrons, against a measured 1.2 and 2.8 (Supardan and colleagues, 2019)."], "against_photoemission": "This very pair wasn't compared. In the check's Ta₂O₅ on GaN, the insulator's conduction edge over the channel's valence edge is 0.78 eV above one group's measured value, and the barrier for holes is 0.44 eV above one group's measured value. Nitrogen moves the valence edge, and this design may miss by another amount.", "quench_ps": 13.8, "partly_crystallised": false, "strongest_bragg_peak_of_the_cations": 0.185, "barriers_ev": {"electrons": 1.289, "holes": -0.313}, "r2scan_gap_at_one_k_point_ev": 1.424, "largest_force_left_ev_angstrom": 0.121, "structure_from_learned_potential": {"lattice_angstrom": [[9.567, 5.524, 0.0], [-9.567, 5.524, 0.0], [0.0, 0.0, 46.709]], "sites_fractional": [["Ga", 0.993, 0.4975, 0.6034], ["Ga", 0.1659, 0.8365, 0.5989], ["Ga", 0.9992, 0.9989, 0.5986], ["Ga", 0.1669, 0.3453, 0.6001], ["Ga", 0.3113, 0.6386, 0.6035], ["Ga", 0.3295, 0.1711, 0.6011], ["Ga", 0.5023, 0.5069, 0.6005], ["Ga", 0.6658, 0.8383, 0.6024], ["Ga", 0.4956, 0.0036, 0.6006], ["Ga", 0.6656, 0.3309, 0.5942], ["Ga", 0.833, 0.6709, 0.6006], ["Ga", 0.8396, 0.1702, 0.6019], ["N", 0.1605, 0.6638, 0.5887], ["N", 0.3309, 0.0059, 0.5858], ["N", 0.1646, 0.1735, 0.5877], ["N", 0.3391, 0.5, 0.5846], ["N", 0.4876, 0.8262, 0.5912], ["N", 0.4998, 0.336, 0.5882], ["N", 0.6678, 0.6728, 0.5876], ["N", 0.8315, 0.0016, 0.5863], ["N", 0.6691, 0.1648, 0.5871], ["N", 0.8303, 0.5011, 0.5867], ["N", 0.999, 0.832, 0.5857], ["N", 0.9964, 0.3373, 0.5859], ["Ga", 0.1661, 0.6655, 0.5459], ["Ga", 0.333, 0.001, 0.5447], ["Ga", 0.1663, 0.1681, 0.5453], ["Ga", 0.3339, 0.5004, 0.5441], ["Ga", 0.4978, 0.8312, 0.5468], ["Ga", 0.4983, 0.3338, 0.5447], ["Ga", 0.6671, 0.6681, 0.5455], ["Ga", 0.8328, 0.0003, 0.5451], ["Ga", 0.6679, 0.1649, 0.5446], ["Ga", 0.8354, 0.5018, 0.5446], ["Ga", 0.9999, 0.833, 0.5444], ["Ga", 0.9991, 0.3337, 0.545], ["N", 0.0, 0.5, 0.5314], ["N", 0.1667, 0.8333, 0.5314], ["N", 0.0, 0.0, 0.5314], ["N", 0.1667, 0.3333, 0.5314], ["N", 0.3333, 0.6667, 0.5314], ["N", 0.3333, 0.1667, 0.5314], ["N", 0.5, 0.5, 0.5314], ["N", 0.6667, 0.8333, 0.5314], ["N", 0.5, 0.0, 0.5314], ["N", 0.6667, 0.3333, 0.5314], ["N", 0.8333, 0.6667, 0.5314], ["N", 0.8333, 0.1667, 0.5314], ["Ga", 0.0, 0.5, 0.4895], ["Ga", 0.1667, 0.8333, 0.4895], ["Ga", 0.0, 0.0, 0.4895], ["Ga", 0.1667, 0.3333, 0.4895], ["Ga", 0.3333, 0.6667, 0.4895], ["Ga", 0.3333, 0.1667, 0.4895], ["Ga", 0.5, 0.5, 0.4895], ["Ga", 0.6667, 0.8333, 0.4895], ["Ga", 0.5, 0.0, 0.4895], ["Ga", 0.6667, 0.3333, 0.4895], ["Ga", 0.8333, 0.6667, 0.4895], ["Ga", 0.8333, 0.1667, 0.4895], ["N", 0.1667, 0.6667, 0.4758], ["N", 0.3333, 1.0, 0.4758], ["N", 0.1667, 0.1667, 0.4758], ["N", 0.3333, 0.5, 0.4758], ["N", 0.5, 0.8333, 0.4758], ["N", 0.5, 0.3333, 0.4758], ["N", 0.6667, 0.6667, 0.4758], ["N", 0.8333, 1.0, 0.4758], ["N", 0.6667, 0.1667, 0.4758], ["N", 0.8333, 0.5, 0.4758], ["N", 0.0, 0.8333, 0.4758], ["N", 1.0, 0.3333, 0.4758], ["Ga", 0.1667, 0.6667, 0.4339], ["Ga", 0.3333, 1.0, 0.4339], ["Ga", 0.1667, 0.1667, 0.4339], ["Ga", 0.3333, 0.5, 0.4339], ["Ga", 0.5, 0.8333, 0.4339], ["Ga", 0.5, 0.3333, 0.4339], ["Ga", 0.6667, 0.6667, 0.4339], ["Ga", 0.8333, 1.0, 0.4339], ["Ga", 0.6667, 0.1667, 0.4339], ["Ga", 0.8333, 0.5, 0.4339], ["Ga", 0.0, 0.8333, 0.4339], ["Ga", 1.0, 0.3333, 0.4339], ["N", 0.0, 0.5, 0.4202], ["N", 0.1667, 0.8333, 0.4202], ["N", 0.0, 0.0, 0.4202], ["N", 0.1667, 0.3333, 0.4202], ["N", 0.3333, 0.6667, 0.4202], ["N", 0.3333, 0.1667, 0.4202], ["N", 0.5, 0.5, 0.4202], ["N", 0.6667, 0.8333, 0.4202], ["N", 0.5, 0.0, 0.4202], ["N", 0.6667, 0.3333, 0.4202], ["N", 0.8333, 0.6667, 0.4202], ["N", 0.8333, 0.1667, 0.4202], ["Ga", 0.0, 0.5, 0.3783], ["Ga", 0.1667, 0.8333, 0.3783], ["Ga", 0.0, 0.0, 0.3783], ["Ga", 0.1667, 0.3333, 0.3783], ["Ga", 0.3333, 0.6667, 0.3783], ["Ga", 0.3333, 0.1667, 0.3783], ["Ga", 0.5, 0.5, 0.3783], ["Ga", 0.6667, 0.8333, 0.3783], ["Ga", 0.5, 0.0, 0.3783], ["Ga", 0.6667, 0.3333, 0.3783], ["Ga", 0.8333, 0.6667, 0.3783], ["Ga", 0.8333, 0.1667, 0.3783], ["N", 0.1667, 0.6667, 0.3646], ["N", 0.3333, 1.0, 0.3646], ["N", 0.1667, 0.1667, 0.3646], ["N", 0.3333, 0.5, 0.3646], ["N", 0.5, 0.8333, 0.3646], ["N", 0.5, 0.3333, 0.3646], ["N", 0.6667, 0.6667, 0.3646], ["N", 0.8333, 1.0, 0.3646], ["N", 0.6667, 0.1667, 0.3646], ["N", 0.8333, 0.5, 0.3646], ["N", 0.0, 0.8333, 0.3646], ["N", 1.0, 0.3333, 0.3646], ["H", 0.3333, 1.0, 0.3427], ["H", 0.1667, 0.1667, 0.3427], ["H", 0.3333, 0.5, 0.3427], ["H", 0.5, 0.8333, 0.3427], ["H", 0.6667, 0.6667, 0.3427], ["H", 0.6667, 0.1667, 0.3427], ["H", 0.8333, 0.5, 0.3427], ["H", 0.0, 0.8333, 0.3427], ["H", 1.0, 0.3333, 0.3427], ["Ga", 0.9982, 0.4998, 0.9996], ["Ga", 0.1687, 0.8355, 0.0012], ["Ga", 0.9985, 0.9993, 0.0018], ["Ga", 0.1671, 0.3371, 0.0012], ["Ga", 0.3345, 0.6708, 0.0022], ["Ga", 0.3374, 0.1709, 0.9999], ["Ga", 0.5041, 0.5033, 0.0072], ["Ga", 0.6671, 0.8418, 0.9981], ["Ga", 0.5041, 0.0054, 0.9971], ["Ga", 0.6694, 0.3456, 0.9999], ["Ga", 0.8407, 0.6718, 0.9985], ["Ga", 0.8358, 0.17, 0.9993], ["N", 0.1653, 0.6659, 0.0138], ["N", 0.3384, 0.0048, 0.0128], ["N", 0.1693, 0.1698, 0.0128], ["N", 0.3362, 0.5026, 0.0144], ["N", 0.5006, 0.8386, 0.0137], ["N", 0.5011, 0.3359, 0.0155], ["N", 0.6721, 0.6738, 0.0113], ["N", 0.8325, 0.0033, 0.0138], ["N", 0.6694, 0.1753, 0.0117], ["N", 0.8365, 0.5071, 0.0143], ["N", 0.0006, 0.8333, 0.0153], ["N", 0.0005, 0.3352, 0.0145], ["Ga", 0.1654, 0.6661, 0.0556], ["Ga", 0.3348, 0.0005, 0.055], ["Ga", 0.1672, 0.1669, 0.0554], ["Ga", 0.3322, 0.5, 0.0568], ["Ga", 0.5007, 0.8351, 0.0553], ["Ga", 0.5004, 0.3319, 0.0569], ["Ga", 0.6703, 0.6703, 0.0556], ["Ga", 0.8331, 0.0008, 0.0554], ["Ga", 0.6671, 0.1676, 0.0545], ["Ga", 0.8342, 0.5012, 0.0556], ["Ga", 1.0, 0.8327, 0.0561], ["Ga", 0.9992, 0.3333, 0.0558], ["N", 0.0, 0.5, 0.0693], ["N", 0.1667, 0.8333, 0.0693], ["N", 0.0, 0.0, 0.0693], ["N", 0.1667, 0.3333, 0.0693], ["N", 0.3333, 0.6667, 0.0693], ["N", 0.3333, 0.1667, 0.0693], ["N", 0.5, 0.5, 0.0693], ["N", 0.6667, 0.8333, 0.0693], ["N", 0.5, 0.0, 0.0693], ["N", 0.6667, 0.3333, 0.0693], ["N", 0.8333, 0.6667, 0.0693], ["N", 0.8333, 0.1667, 0.0693], ["Ga", 0.0, 0.5, 0.1112], ["Ga", 0.1667, 0.8333, 0.1112], ["Ga", 0.0, 0.0, 0.1112], ["Ga", 0.1667, 0.3333, 0.1112], ["Ga", 0.3333, 0.6667, 0.1112], ["Ga", 0.3333, 0.1667, 0.1112], ["Ga", 0.5, 0.5, 0.1112], ["Ga", 0.6667, 0.8333, 0.1112], ["Ga", 0.5, 0.0, 0.1112], ["Ga", 0.6667, 0.3333, 0.1112], ["Ga", 0.8333, 0.6667, 0.1112], ["Ga", 0.8333, 0.1667, 0.1112], ["N", 0.1667, 0.6667, 0.1249], ["N", 0.3333, 1.0, 0.1249], ["N", 0.1667, 0.1667, 0.1249], ["N", 0.3333, 0.5, 0.1249], ["N", 0.5, 0.8333, 0.1249], ["N", 0.5, 0.3333, 0.1249], ["N", 0.6667, 0.6667, 0.1249], ["N", 0.8333, 1.0, 0.1249], ["N", 0.6667, 0.1667, 0.1249], ["N", 0.8333, 0.5, 0.1249], ["N", 0.0, 0.8333, 0.1249], ["N", 1.0, 0.3333, 0.1249], ["Ga", 0.1667, 0.6667, 0.1668], ["Ga", 0.3333, 1.0, 0.1668], ["Ga", 0.1667, 0.1667, 0.1668], ["Ga", 0.3333, 0.5, 0.1668], ["Ga", 0.5, 0.8333, 0.1668], ["Ga", 0.5, 0.3333, 0.1668], ["Ga", 0.6667, 0.6667, 0.1668], ["Ga", 0.8333, 1.0, 0.1668], ["Ga", 0.6667, 0.1667, 0.1668], ["Ga", 0.8333, 0.5, 0.1668], ["Ga", 0.0, 0.8333, 0.1668], ["Ga", 1.0, 0.3333, 0.1668], ["N", 0.0, 0.5, 0.1805], ["N", 0.1667, 0.8333, 0.1805], ["N", 0.0, 0.0, 0.1805], ["N", 0.1667, 0.3333, 0.1805], ["N", 0.3333, 0.6667, 0.1805], ["N", 0.3333, 0.1667, 0.1805], ["N", 0.5, 0.5, 0.1805], ["N", 0.6667, 0.8333, 0.1805], ["N", 0.5, 0.0, 0.1805], ["N", 0.6667, 0.3333, 0.1805], ["N", 0.8333, 0.6667, 0.1805], ["N", 0.8333, 0.1667, 0.1805], ["Ga", 0.0, 0.5, 0.2224], ["Ga", 0.1667, 0.8333, 0.2224], ["Ga", 0.0, 0.0, 0.2224], ["Ga", 0.1667, 0.3333, 0.2224], ["Ga", 0.3333, 0.6667, 0.2224], ["Ga", 0.3333, 0.1667, 0.2224], ["Ga", 0.5, 0.5, 0.2224], ["Ga", 0.6667, 0.8333, 0.2224], ["Ga", 0.5, 0.0, 0.2224], ["Ga", 0.6667, 0.3333, 0.2224], ["Ga", 0.8333, 0.6667, 0.2224], ["Ga", 0.8333, 0.1667, 0.2224], ["N", 0.1667, 0.6667, 0.2361], ["N", 0.3333, 1.0, 0.2361], ["N", 0.1667, 0.1667, 0.2361], ["N", 0.3333, 0.5, 0.2361], ["N", 0.5, 0.8333, 0.2361], ["N", 0.5, 0.3333, 0.2361], ["N", 0.6667, 0.6667, 0.2361], ["N", 0.8333, 1.0, 0.2361], ["N", 0.6667, 0.1667, 0.2361], ["N", 0.8333, 0.5, 0.2361], ["N", 0.0, 0.8333, 0.2361], ["N", 1.0, 0.3333, 0.2361], ["H", 0.3333, 1.0, 0.258], ["H", 0.1667, 0.1667, 0.258], ["H", 0.3333, 0.5, 0.258], ["H", 0.5, 0.8333, 0.258], ["H", 0.6667, 0.6667, 0.258], ["H", 0.6667, 0.1667, 0.258], ["H", 0.8333, 0.5, 0.258], ["H", 0.0, 0.8333, 0.258], ["H", 1.0, 0.3333, 0.258], ["Ta", 0.1239, 0.0974, 0.8987], ["O", 0.0976, 0.4176, 0.7578], ["O", 0.7676, 0.9516, 0.911], ["O", 0.8386, 0.6552, 0.6394], ["Ta", 0.2659, 0.1775, 0.7311], ["Ta", 0.0729, 0.7756, 0.7258], ["N", 0.1313, 0.8877, 0.8334], ["O", 0.6449, 0.385, 0.9127], ["Ta", 0.7373, 0.7794, 0.7904], ["N", 0.9474, 0.4733, 0.6444], ["O", 0.8807, 0.3595, 0.9102], ["N", 0.8464, 0.9234, 0.7604], ["O", 0.585, 0.8721, 0.7218], ["O", 0.8375, 0.4195, 0.7004], ["Si", 0.4554, 0.2264, 0.7932], ["O", 0.9758, 0.9633, 0.8736], ["O", 0.5502, 0.1551, 0.7913], ["O", 0.369, 0.6027, 0.6909], ["O", 0.6529, 0.4481, 0.6714], ["Ta", 0.8265, 0.4891, 0.9364], ["O", 0.6481, 0.8581, 0.96], ["O", 0.9357, 0.2213, 0.7997], ["N", 0.6666, 0.7003, 0.88], ["N", 0.9193, 0.4395, 0.8562], ["Ta", 0.8759, 0.5308, 0.82], ["N", 0.9723, 0.5937, 0.747], ["N", 0.5666, 0.688, 0.819], ["Si", 0.2487, 0.2113, 0.6702], ["N", 0.1924, 0.4663, 0.6333], ["Si", 0.3113, 0.2932, 0.8371], ["Ta", 0.345, 0.5974, 0.928], ["O", 0.803, 0.2434, 0.7524], ["O", 0.1939, 0.8714, 0.6376], ["N", 0.611, 0.9149, 0.8579], ["N", 0.3865, 0.2033, 0.7597], ["N", 0.4208, 0.417, 0.8586], ["Ta", 0.7405, 0.8301, 0.724], ["O", 0.1743, 0.7069, 0.865], ["O", 0.6542, 0.1096, 0.9025], ["O", 0.0838, 0.9327, 0.9186], ["O", 0.8582, 0.7286, 0.7299], ["N", 0.119, 0.9618, 0.7411], ["O", 0.3072, 0.6321, 0.7398], ["Ta", 0.2497, 0.4682, 0.72], ["Si", 0.1884, 0.7724, 0.8324], ["O", 0.8621, 0.1748, 0.9593], ["O", 0.3245, 0.6509, 0.9632], ["Si", 0.8189, 0.6012, 0.7537], ["N", 0.6067, 0.6788, 0.7594], ["O", 0.3474, 0.1815, 0.8203], ["O", 0.8127, 0.3862, 0.7962], ["O", 0.2401, 0.3454, 0.8118], ["O", 0.3251, 0.2054, 0.9058], ["O", 0.0724, 0.6427, 0.8132], ["Ta", 0.9297, 0.4038, 0.7324], ["O", 0.8878, 0.148, 0.8686], ["Ta", 0.0046, 0.3263, 0.9392], ["Ta", 0.7825, 0.2256, 0.8722], ["Ta", 0.0428, 0.55, 0.8858], ["N", 0.952, 0.4591, 0.96], ["Ta", 0.7288, 0.1663, 0.7939], ["O", 0.4908, 0.0842, 0.6355], ["O", 0.5306, 0.018, 0.9581], ["O", 0.262, 0.0847, 0.6892], ["N", 0.1016, 0.1837, 0.7463], ["O", 0.7066, 0.1883, 0.8352], ["O", 0.3378, 0.4032, 0.7483], ["O", 0.0583, 0.1984, 0.9161], ["N", 0.345, 0.3445, 0.6952], ["Ta", 0.3384, 0.9939, 0.6602], ["Ta", 0.531, 0.4811, 0.7629], ["O", 0.9481, 0.6224, 0.9077], ["Ta", 0.6105, 0.9527, 0.9302], ["Si", 0.0206, 0.0141, 0.7595], ["Ta", 0.5292, 0.8442, 0.8229], ["O", 0.3213, 0.1964, 0.6412], ["O", 0.1552, 0.8421, 0.9626], ["Ta", 0.0396, 0.3628, 0.6585], ["O", 0.1595, 0.3671, 0.9624], ["N", 0.6607, 0.9683, 0.7955], ["Ta", 0.7608, 0.894, 0.8731], ["O", 0.437, 0.4853, 0.932], ["O", 0.8836, 0.6873, 0.9562], ["O", 0.7373, 0.5337, 0.8431], ["N", 0.6643, 0.4628, 0.7432], ["O", 0.6661, 0.4226, 0.9639], ["N", 0.887, 0.1866, 0.6419], ["N", 0.8214, 0.6568, 0.7891], ["Ta", 0.4703, 0.3328, 0.93], ["O", 0.0707, 0.0695, 0.7937], ["O", 0.6341, 0.667, 0.6971], ["Ta", 0.8739, 0.0114, 0.6579], ["Ta", 0.8646, 0.5522, 0.6681], ["O", 0.0167, 0.7112, 0.6879], ["Ta", 0.5916, 0.5747, 0.8493], ["Ta", 0.4021, 0.7787, 0.7095], ["O", 0.0999, 0.203, 0.6683], ["Ta", 0.0485, 0.9907, 0.833], ["O", 0.5341, 0.3986, 0.799], ["O", 0.4575, 0.7813, 0.9142], ["O", 0.3886, 0.2243, 0.9621], ["O", 0.7034, 0.8813, 0.6407], ["O", 0.3442, 0.8229, 0.8211], ["O", 0.2578, 0.8181, 0.7261], ["Si", 0.0264, 0.853, 0.9495], ["O", 0.1748, 0.1705, 0.856], ["O", 0.9825, 0.9572, 0.9642], ["N", 0.8575, 0.9634, 0.6975], ["N", 0.0671, 0.4027, 0.7018], ["Ta", 0.1033, 0.285, 0.7823], ["N", 0.3925, 0.8792, 0.6777], ["O", 0.848, 0.8811, 0.8279], ["Ta", 0.5241, 0.5055, 0.677], ["N", 0.1653, 0.5042, 0.9103], ["O", 0.4925, 0.5318, 0.6395], ["O", 0.9926, 0.97, 0.6374]]}, "structure_after_r2scan": {"lattice_angstrom": [[9.567, 5.524, 0.0], [-9.567, 5.524, 0.0], [0.0, 0.0, 46.709]], "sites_fractional": [["Ga", 0.9918, 0.4932, 0.6029], ["Ga", 0.1667, 0.8328, 0.5994], ["Ga", 0.999, 0.995, 0.5987], ["Ga", 0.1666, 0.3418, 0.6005], ["Ga", 0.3132, 0.6381, 0.6033], ["Ga", 0.3292, 0.1673, 0.6013], ["Ga", 0.5022, 0.5034, 0.6002], ["Ga", 0.6661, 0.8349, 0.6026], ["Ga", 0.4961, 0.0015, 0.6008], ["Ga", 0.6659, 0.3286, 0.5953], ["Ga", 0.8332, 0.6669, 0.6013], ["Ga", 0.8396, 0.1659, 0.6025], ["N", 0.1609, 0.6601, 0.5885], ["N", 0.3307, 0.003, 0.5859], ["N", 0.1645, 0.1701, 0.5877], ["N", 0.3385, 0.4975, 0.5847], ["N", 0.4885, 0.8244, 0.5911], ["N", 0.4994, 0.3325, 0.588], ["N", 0.6684, 0.67, 0.5876], ["N", 0.8317, 0.9982, 0.5863], ["N", 0.6696, 0.1629, 0.5872], ["N", 0.8298, 0.4983, 0.5865], ["N", 0.9997, 0.8281, 0.5859], ["N", 0.9957, 0.333, 0.5858], ["Ga", 0.166, 0.6651, 0.5459], ["Ga", 0.3329, 0.0007, 0.5448], ["Ga", 0.1662, 0.1679, 0.5456], ["Ga", 0.3338, 0.5002, 0.5442], ["Ga", 0.498, 0.8311, 0.5469], ["Ga", 0.4986, 0.3334, 0.5449], ["Ga", 0.6676, 0.6681, 0.5457], ["Ga", 0.8329, 0.0002, 0.5453], ["Ga", 0.6682, 0.1651, 0.5449], ["Ga", 0.8349, 0.5014, 0.5448], ["Ga", 0.9999, 0.8324, 0.5447], ["Ga", 0.999, 0.3332, 0.5452], ["N", 0.0, 0.5, 0.5314], ["N", 0.1667, 0.8333, 0.5314], ["N", 0.0, 0.0, 0.5314], ["N", 0.1667, 0.3333, 0.5314], ["N", 0.3333, 0.6667, 0.5314], ["N", 0.3333, 0.1667, 0.5314], ["N", 0.5, 0.5, 0.5314], ["N", 0.6667, 0.8333, 0.5314], ["N", 0.5, 0.0, 0.5314], ["N", 0.6667, 0.3333, 0.5314], ["N", 0.8333, 0.6667, 0.5314], ["N", 0.8333, 0.1667, 0.5314], ["Ga", 0.0, 0.5, 0.4895], ["Ga", 0.1667, 0.8333, 0.4895], ["Ga", 0.0, 0.0, 0.4895], ["Ga", 0.1667, 0.3333, 0.4895], ["Ga", 0.3333, 0.6667, 0.4895], ["Ga", 0.3333, 0.1667, 0.4895], ["Ga", 0.5, 0.5, 0.4895], ["Ga", 0.6667, 0.8333, 0.4895], ["Ga", 0.5, 0.0, 0.4895], ["Ga", 0.6667, 0.3333, 0.4895], ["Ga", 0.8333, 0.6667, 0.4895], ["Ga", 0.8333, 0.1667, 0.4895], ["N", 0.1667, 0.6667, 0.4758], ["N", 0.3333, 1.0, 0.4758], ["N", 0.1667, 0.1667, 0.4758], ["N", 0.3333, 0.5, 0.4758], ["N", 0.5, 0.8333, 0.4758], ["N", 0.5, 0.3333, 0.4758], ["N", 0.6667, 0.6667, 0.4758], ["N", 0.8333, 1.0, 0.4758], ["N", 0.6667, 0.1667, 0.4758], ["N", 0.8333, 0.5, 0.4758], ["N", 0.0, 0.8333, 0.4758], ["N", 1.0, 0.3333, 0.4758], ["Ga", 0.1667, 0.6667, 0.4339], ["Ga", 0.3333, 1.0, 0.4339], ["Ga", 0.1667, 0.1667, 0.4339], ["Ga", 0.3333, 0.5, 0.4339], ["Ga", 0.5, 0.8333, 0.4339], ["Ga", 0.5, 0.3333, 0.4339], ["Ga", 0.6667, 0.6667, 0.4339], ["Ga", 0.8333, 1.0, 0.4339], ["Ga", 0.6667, 0.1667, 0.4339], ["Ga", 0.8333, 0.5, 0.4339], ["Ga", 0.0, 0.8333, 0.4339], ["Ga", 1.0, 0.3333, 0.4339], ["N", 0.0, 0.5, 0.4202], ["N", 0.1667, 0.8333, 0.4202], ["N", 0.0, 0.0, 0.4202], ["N", 0.1667, 0.3333, 0.4202], ["N", 0.3333, 0.6667, 0.4202], ["N", 0.3333, 0.1667, 0.4202], ["N", 0.5, 0.5, 0.4202], ["N", 0.6667, 0.8333, 0.4202], ["N", 0.5, 0.0, 0.4202], ["N", 0.6667, 0.3333, 0.4202], ["N", 0.8333, 0.6667, 0.4202], ["N", 0.8333, 0.1667, 0.4202], ["Ga", 0.0, 0.5, 0.3783], ["Ga", 0.1667, 0.8333, 0.3783], ["Ga", 0.0, 0.0, 0.3783], ["Ga", 0.1667, 0.3333, 0.3783], ["Ga", 0.3333, 0.6667, 0.3783], ["Ga", 0.3333, 0.1667, 0.3783], ["Ga", 0.5, 0.5, 0.3783], ["Ga", 0.6667, 0.8333, 0.3783], ["Ga", 0.5, 0.0, 0.3783], ["Ga", 0.6667, 0.3333, 0.3783], ["Ga", 0.8333, 0.6667, 0.3783], ["Ga", 0.8333, 0.1667, 0.3783], ["N", 0.1667, 0.6667, 0.3646], ["N", 0.3333, 1.0, 0.3646], ["N", 0.1667, 0.1667, 0.3646], ["N", 0.3333, 0.5, 0.3646], ["N", 0.5, 0.8333, 0.3646], ["N", 0.5, 0.3333, 0.3646], ["N", 0.6667, 0.6667, 0.3646], ["N", 0.8333, 1.0, 0.3646], ["N", 0.6667, 0.1667, 0.3646], ["N", 0.8333, 0.5, 0.3646], ["N", 0.0, 0.8333, 0.3646], ["N", 1.0, 0.3333, 0.3646], ["H", 0.3333, 1.0, 0.3427], ["H", 0.1667, 0.1667, 0.3427], ["H", 0.3333, 0.5, 0.3427], ["H", 0.5, 0.8333, 0.3427], ["H", 0.6667, 0.6667, 0.3427], ["H", 0.6667, 0.1667, 0.3427], ["H", 0.8333, 0.5, 0.3427], ["H", 0.0, 0.8333, 0.3427], ["H", 1.0, 0.3333, 0.3427], ["Ga", 0.9979, 0.4973, 0.999], ["Ga", 0.1686, 0.8341, 0.0009], ["Ga", 0.998, 0.9966, 0.0012], ["Ga", 0.1668, 0.3354, 0.0006], ["Ga", 0.3344, 0.6692, 0.0018], ["Ga", 0.3382, 0.17, 0.9993], ["Ga", 0.5046, 0.5008, 0.0058], ["Ga", 0.6667, 0.8389, 0.9979], ["Ga", 0.504, 0.0028, 0.9968], ["Ga", 0.6712, 0.3448, 0.0006], ["Ga", 0.8391, 0.6671, 0.9981], ["Ga", 0.8358, 0.1676, 0.9991], ["N", 0.1653, 0.6646, 0.0137], ["N", 0.3387, 0.0038, 0.0125], ["N", 0.1693, 0.1679, 0.0125], ["N", 0.3369, 0.5009, 0.0141], ["N", 0.5005, 0.8366, 0.0137], ["N", 0.5009, 0.334, 0.0155], ["N", 0.6719, 0.6714, 0.0116], ["N", 0.8324, 0.0009, 0.0138], ["N", 0.6695, 0.1731, 0.0118], ["N", 0.8388, 0.506, 0.0149], ["N", 1.0, 0.8308, 0.0151], ["N", 0.0007, 0.3332, 0.0145], ["Ga", 0.1652, 0.6659, 0.0553], ["Ga", 0.3348, 0.0005, 0.0547], ["Ga", 0.1671, 0.1667, 0.055], ["Ga", 0.3325, 0.4999, 0.0563], ["Ga", 0.5005, 0.8349, 0.0551], ["Ga", 0.5001, 0.332, 0.0567], ["Ga", 0.67, 0.6697, 0.0552], ["Ga", 0.8331, 0.0005, 0.0552], ["Ga", 0.667, 0.1672, 0.0544], ["Ga", 0.8347, 0.5015, 0.0557], ["Ga", 0.9998, 0.8324, 0.0559], ["Ga", 0.9992, 0.3333, 0.0555], ["N", 0.0, 0.5, 0.0693], ["N", 0.1667, 0.8333, 0.0693], ["N", 0.0, 0.0, 0.0693], ["N", 0.1667, 0.3333, 0.0693], ["N", 0.3333, 0.6667, 0.0693], ["N", 0.3333, 0.1667, 0.0693], ["N", 0.5, 0.5, 0.0693], ["N", 0.6667, 0.8333, 0.0693], ["N", 0.5, 0.0, 0.0693], ["N", 0.6667, 0.3333, 0.0693], ["N", 0.8333, 0.6667, 0.0693], ["N", 0.8333, 0.1667, 0.0693], ["Ga", 0.0, 0.5, 0.1112], ["Ga", 0.1667, 0.8333, 0.1112], ["Ga", 0.0, 0.0, 0.1112], ["Ga", 0.1667, 0.3333, 0.1112], ["Ga", 0.3333, 0.6667, 0.1112], ["Ga", 0.3333, 0.1667, 0.1112], ["Ga", 0.5, 0.5, 0.1112], ["Ga", 0.6667, 0.8333, 0.1112], ["Ga", 0.5, 0.0, 0.1112], ["Ga", 0.6667, 0.3333, 0.1112], ["Ga", 0.8333, 0.6667, 0.1112], ["Ga", 0.8333, 0.1667, 0.1112], ["N", 0.1667, 0.6667, 0.1249], ["N", 0.3333, 1.0, 0.1249], ["N", 0.1667, 0.1667, 0.1249], ["N", 0.3333, 0.5, 0.1249], ["N", 0.5, 0.8333, 0.1249], ["N", 0.5, 0.3333, 0.1249], ["N", 0.6667, 0.6667, 0.1249], ["N", 0.8333, 1.0, 0.1249], ["N", 0.6667, 0.1667, 0.1249], ["N", 0.8333, 0.5, 0.1249], ["N", 0.0, 0.8333, 0.1249], ["N", 1.0, 0.3333, 0.1249], ["Ga", 0.1667, 0.6667, 0.1668], ["Ga", 0.3333, 1.0, 0.1668], ["Ga", 0.1667, 0.1667, 0.1668], ["Ga", 0.3333, 0.5, 0.1668], ["Ga", 0.5, 0.8333, 0.1668], ["Ga", 0.5, 0.3333, 0.1668], ["Ga", 0.6667, 0.6667, 0.1668], ["Ga", 0.8333, 1.0, 0.1668], ["Ga", 0.6667, 0.1667, 0.1668], ["Ga", 0.8333, 0.5, 0.1668], ["Ga", 0.0, 0.8333, 0.1668], ["Ga", 1.0, 0.3333, 0.1668], ["N", 0.0, 0.5, 0.1805], ["N", 0.1667, 0.8333, 0.1805], ["N", 0.0, 0.0, 0.1805], ["N", 0.1667, 0.3333, 0.1805], ["N", 0.3333, 0.6667, 0.1805], ["N", 0.3333, 0.1667, 0.1805], ["N", 0.5, 0.5, 0.1805], ["N", 0.6667, 0.8333, 0.1805], ["N", 0.5, 0.0, 0.1805], ["N", 0.6667, 0.3333, 0.1805], ["N", 0.8333, 0.6667, 0.1805], ["N", 0.8333, 0.1667, 0.1805], ["Ga", 0.0, 0.5, 0.2224], ["Ga", 0.1667, 0.8333, 0.2224], ["Ga", 0.0, 0.0, 0.2224], ["Ga", 0.1667, 0.3333, 0.2224], ["Ga", 0.3333, 0.6667, 0.2224], ["Ga", 0.3333, 0.1667, 0.2224], ["Ga", 0.5, 0.5, 0.2224], ["Ga", 0.6667, 0.8333, 0.2224], ["Ga", 0.5, 0.0, 0.2224], ["Ga", 0.6667, 0.3333, 0.2224], ["Ga", 0.8333, 0.6667, 0.2224], ["Ga", 0.8333, 0.1667, 0.2224], ["N", 0.1667, 0.6667, 0.2361], ["N", 0.3333, 1.0, 0.2361], ["N", 0.1667, 0.1667, 0.2361], ["N", 0.3333, 0.5, 0.2361], ["N", 0.5, 0.8333, 0.2361], ["N", 0.5, 0.3333, 0.2361], ["N", 0.6667, 0.6667, 0.2361], ["N", 0.8333, 1.0, 0.2361], ["N", 0.6667, 0.1667, 0.2361], ["N", 0.8333, 0.5, 0.2361], ["N", 0.0, 0.8333, 0.2361], ["N", 1.0, 0.3333, 0.2361], ["H", 0.3333, 1.0, 0.258], ["H", 0.1667, 0.1667, 0.258], ["H", 0.3333, 0.5, 0.258], ["H", 0.5, 0.8333, 0.258], ["H", 0.6667, 0.6667, 0.258], ["H", 0.6667, 0.1667, 0.258], ["H", 0.8333, 0.5, 0.258], ["H", 0.0, 0.8333, 0.258], ["H", 1.0, 0.3333, 0.258], ["Ta", 0.1091, 0.081, 0.8975], ["O", 0.0923, 0.3951, 0.7566], ["O", 0.7556, 0.9252, 0.9106], ["O", 0.8316, 0.6385, 0.6397], ["Ta", 0.2583, 0.1578, 0.7311], ["Ta", 0.0682, 0.754, 0.7253], ["N", 0.1202, 0.8607, 0.8323], ["O", 0.6345, 0.3671, 0.9147], ["Ta", 0.7256, 0.7488, 0.7893], ["N", 0.9439, 0.4616, 0.643], ["O", 0.8749, 0.3475, 0.9105], ["N", 0.8376, 0.8967, 0.7602], ["O", 0.5843, 0.8514, 0.7226], ["O", 0.8349, 0.3948, 0.6984], ["Si", 0.4491, 0.2013, 0.793], ["O", 0.9617, 0.9397, 0.8728], ["O", 0.5424, 0.1286, 0.7908], ["O", 0.366, 0.5919, 0.6903], ["O", 0.6456, 0.4247, 0.6701], ["Ta", 0.8201, 0.4818, 0.937], ["O", 0.6434, 0.845, 0.96], ["O", 0.9287, 0.1958, 0.7987], ["N", 0.6506, 0.6694, 0.8799], ["N", 0.9112, 0.4199, 0.8563], ["Ta", 0.8696, 0.5108, 0.8189], ["N", 0.9669, 0.5689, 0.746], ["N", 0.5562, 0.6619, 0.8177], ["Si", 0.2434, 0.1966, 0.6702], ["N", 0.189, 0.4556, 0.6338], ["Si", 0.3034, 0.2671, 0.8366], ["Ta", 0.3362, 0.5873, 0.9282], ["O", 0.7983, 0.2203, 0.7516], ["O", 0.202, 0.8584, 0.638], ["N", 0.6112, 0.8994, 0.8569], ["N", 0.3821, 0.1832, 0.7592], ["N", 0.4139, 0.391, 0.8581], ["Ta", 0.738, 0.8091, 0.7232], ["O", 0.1664, 0.6871, 0.8648], ["O", 0.6522, 0.0933, 0.9025], ["O", 0.0751, 0.9188, 0.9177], ["O", 0.8534, 0.7042, 0.7292], ["N", 0.1124, 0.9404, 0.7404], ["O", 0.3103, 0.6164, 0.7402], ["Ta", 0.2502, 0.4543, 0.7197], ["Si", 0.1809, 0.7478, 0.832], ["O", 0.8577, 0.1653, 0.9596], ["O", 0.3158, 0.6445, 0.9632], ["Si", 0.8141, 0.5756, 0.7527], ["N", 0.599, 0.6474, 0.7583], ["O", 0.3427, 0.1571, 0.8202], ["O", 0.8064, 0.364, 0.7958], ["O", 0.235, 0.3203, 0.811], ["O", 0.3092, 0.1856, 0.9048], ["O", 0.0669, 0.6168, 0.8127], ["Ta", 0.9252, 0.3814, 0.7318], ["O", 0.8912, 0.1382, 0.8694], ["Ta", 0.9989, 0.3152, 0.9386], ["Ta", 0.7801, 0.2083, 0.8716], ["Ta", 0.0316, 0.5344, 0.8859], ["N", 0.9478, 0.4507, 0.9599], ["Ta", 0.7223, 0.1418, 0.7933], ["O", 0.4928, 0.0779, 0.6358], ["O", 0.527, 0.0069, 0.9579], ["O", 0.2561, 0.0696, 0.6891], ["N", 0.0899, 0.1574, 0.7462], ["O", 0.7062, 0.1665, 0.8342], ["O", 0.3268, 0.3758, 0.7476], ["O", 0.0497, 0.1842, 0.9163], ["N", 0.3408, 0.3302, 0.6946], ["Ta", 0.3422, 0.9852, 0.661], ["Ta", 0.5236, 0.4489, 0.7615], ["O", 0.9369, 0.6096, 0.9072], ["Ta", 0.6046, 0.9388, 0.9297], ["Si", 0.0122, 0.9892, 0.7594], ["Ta", 0.5231, 0.8204, 0.8228], ["O", 0.3176, 0.1847, 0.6412], ["O", 0.1556, 0.8416, 0.9624], ["Ta", 0.0353, 0.354, 0.6587], ["O", 0.1557, 0.3607, 0.9619], ["N", 0.6534, 0.944, 0.7949], ["Ta", 0.7479, 0.8623, 0.8731], ["O", 0.4279, 0.4752, 0.9308], ["O", 0.8847, 0.6841, 0.9564], ["O", 0.7308, 0.5115, 0.8427], ["N", 0.661, 0.4358, 0.7422], ["O", 0.6766, 0.4361, 0.9665], ["N", 0.8843, 0.176, 0.6422], ["N", 0.8164, 0.6311, 0.7879], ["Ta", 0.4548, 0.3191, 0.9275], ["O", 0.0619, 0.0427, 0.7935], ["O", 0.6308, 0.6456, 0.6966], ["Ta", 0.8756, 0.001, 0.6582], ["Ta", 0.8591, 0.534, 0.6681], ["O", 0.015, 0.6921, 0.687], ["Ta", 0.5831, 0.5501, 0.8482], ["Ta", 0.4017, 0.7641, 0.7098], ["O", 0.0935, 0.186, 0.6682], ["Ta", 0.0354, 0.9618, 0.8322], ["O", 0.531, 0.3737, 0.7982], ["O", 0.4485, 0.7704, 0.9138], ["O", 0.3905, 0.2243, 0.9615], ["O", 0.7043, 0.8731, 0.6408], ["O", 0.3377, 0.799, 0.8211], ["O", 0.2517, 0.7953, 0.7257], ["Si", 0.0244, 0.8481, 0.9493], ["O", 0.1646, 0.1443, 0.8549], ["O", 0.9829, 0.9545, 0.9638], ["N", 0.8566, 0.9434, 0.6972], ["N", 0.0683, 0.3907, 0.7016], ["Ta", 0.0972, 0.2622, 0.7816], ["N", 0.4011, 0.876, 0.6788], ["O", 0.8355, 0.845, 0.8275], ["Ta", 0.5206, 0.4868, 0.6761], ["N", 0.156, 0.4908, 0.9105], ["O", 0.4891, 0.5195, 0.639], ["O", 0.9904, 0.9566, 0.637]]}, "definitions": "The barrier for holes is the channel's valence edge less the insulator's, and that for electrons is the insulator's conduction edge less the channel's. By our own rule, the glass's valence edge passes over one filled level for every 20 anions, which in oxides usually puts it 0.2 to 0.7 eV under the highest, and with nitrogen can put it further. Its conduction edge passes over up to as many empty levels that are spread over fewer than ten atoms.", "run_times": ["r²SCAN and HSE06 on the channel's crystal (4 atoms): 11 s on 16 vCPUs (Intel Xeon).", "melt, quench and vibrations of the glass with PET-MAD, 6 runs (108 atoms): 2,252 to 3,412 s each on 4 vCPUs (AMD EPYC).", "r²SCAN relaxation of the glass in the DFT code, 6 runs (108 atoms): 176 to 829 s each on 16 vCPUs (AMD EPYC, Intel Xeon).", "levels of the glass in the DFT code, once with HSE06 and twice with dielectric-dependent PBE0, 6 runs (108 atoms): 204 to 554 s each on 16 vCPUs (AMD EPYC, Intel Xeon).", "melt and quench of the insulator on the channel with PET-MAD, 10 runs (284 atoms): 505 to 2,742 s each on 16 vCPUs (AMD EPYC, Intel Xeon).", "r²SCAN relaxation of the stack in the DFT code, 10 runs (374 atoms): 469 to 1,177 s each on 16 vCPUs (Intel Xeon)."]}